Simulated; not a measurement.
{"formula": "GaAsSeS3", "space_group": "P1", "property": "Bader charges", "method": {"name": "r²SCAN+rVV10, with Bader's analysis of the density", "program": "our DFT code", "known_error": "In our tests on over 100 crystals, our DFT code's and VASP's mean charges of an element differed by 0.01 e in the median, and by about 0.3 e at most, in perchlorates, where our DFT code's match a calculation with all the electrons."}, "notes": ["A Bader charge is not an oxidation state: in a salt it's usually smaller, and in an alloy it also counts how the atoms share the space.", "Our own script averages the atoms' charges, and gives any maximum of the density on a bond between two like atoms of a non-metal or metalloid to those atoms.", "The remaining notes are on the crystal's structure and ground state.", "The gap in r²SCAN+rVV10 is typically 20 to 30% too narrow, by our tests."], "values": {"mean_charges_e": {"Ga": 1.23, "As": 1.04, "Se": -0.39, "S": -0.63}, "mean_basin_volumes_Å3": {"Ga": 13.1, "As": 15.1, "Se": 31.1, "S": 28.6}}, "structure": {"cell": {"a": 5.546, "b": 5.633, "c": 6.05, "alpha": 116.63, "beta": 117.24, "gamma": 90.12}, "sites": [["Ga", "1a", 0, 0, 0], ["As", "1a", 0.2551, 0.761, 0.5051], ["Se", "1a", 0.8611, 0.3949, 0.2396], ["S", "1a", 0.1485, 0.1177, 0.7575], ["S", "1a", 0.3689, 0.8701, 0.2549], ["S", "1a", 0.6107, 0.645, 0.7554]], "relaxed_in": "r²SCAN+rVV10", "starting_structure": "a calculated one from the Open Quantum Materials Database"}, "ground_state": {"method": "r²SCAN+rVV10", "program": "our DFT code", "energy_above_hull_meV_per_atom": 87, "magnetic_order": "none"}, "run_times": {"this_property": ["Our DFT code, r²SCAN+rVV10 single point with Bader charges (6 atoms, 294 k-points): 13 s on 16 vCPUs (AMD EPYC)."]}}